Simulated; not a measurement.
{"formula": "YZrIr2Ga4", "space_group": "Amm2", "property": "plasma frequency and Fermi velocity", "method": {"name": "r²SCAN", "program": "The DFT code and BoltzTraP2 26.3.1", "known_error": "In our tests on 28 metals, its plasma frequencies missed the measured ones by 13% in the median and were mostly too high, most of all in the magnets Fe and FeSn, at 1.7 and 2.6 times the measured."}, "notes": ["BoltzTraP2 interpolated the bands from 684 irreducible k-points. The sums over the Fermi surface are at 300 K, without spin–orbit coupling. The plasma frequency is Drude's, unscreened. All electrons are taken to have one mean free path λ, which isn't calculated. Correlations that make electrons heavier are left out."], "values": {"plasma_frequency_eV": 3.99, "rms_fermi_velocity_1e5_m_per_s": 4.38, "resistivity_times_mean_free_path_1e-16_ohm_m2": 14.6, "lowest_plasma_frequency_eV": 3.0, "highest_plasma_frequency_eV": 4.8, "resistivity_times_mean_free_path_along_best_axis_1e-16_ohm_m2": 10.2, "resistivity_times_mean_free_path_along_worst_axis_1e-16_ohm_m2": 23.2}, "structure": {"cell": {"a": 6.552, "b": 4.273, "c": 9.914}, "sites": [["Y", "2a", 0, 0, 0], ["Zr", "2b", 0.5, 0, 0.1692], ["Ir", "2a", 0, 0, 0.2877], ["Ir", "2b", 0.5, 0, 0.8829], ["Ga", "4c", 0.2032, 0, 0.7155], ["Ga", "4c", 0.3059, 0, 0.4511]], "relaxed_in": "r²SCAN", "starting_structure": "a calculated one from the Open Quantum Materials Database"}, "ground_state": {"method": "r²SCAN", "program": "dft", "energy_above_hull_meV_per_atom": 51, "magnetic_order": "none"}, "notes_on_the_results": {"notes": ["The plasma frequency is 4.80 eV along b, 3.96 along c and 3.00 along a, with a root mean square of 3.99. On their own k-mesh, these sums have 0.55 states per eV and atom at the Fermi level.", "The resistivity times λ is 10.2 × 10⁻¹⁶ Ω m² along b, 15.6 along c and 23.2 along a, with a harmonic mean of 14.6."]}, "run_times": {"this_property": ["r²SCAN single point with band energies (8 atoms, 320 k-points, bands at 108 k-points): 28 s on 4 vCPUs (AMD EPYC).", "r²SCAN single point with band energies, 4 runs (8 atoms, 320 k-points): from 17 s (bands at 261 k-points) to 22 s (bands at 684 k-points) on 16 vCPUs (AMD EPYC), summing to 74 s.", "BoltzTraP2, band interpolation and Boltzmann transport, 3 runs (8 atoms, 6 bands): from 7 s (108 irreducible k-points) to 7 s (684 irreducible k-points) on 4 vCPUs (AMD EPYC), summing to 21 s.", "Together these used 23 vCPU-minutes."]}}